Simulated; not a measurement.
{"formula": "Ce2HfNbN5", "space_group": "Cmc2_1", "property": "orbital make-up of the electronic states", "method": {"name": "r²SCAN, with Löwdin's projections of the states", "program": "our DFT code", "known_error": "In our tests on 61 crystals, our DFT code and VASP agreed within 0.05 eV on a centre and 1 point on a share nine times in ten, but another choice of orbitals often changes a share by 10 to 60% of itself, and typically moves a centre by 0.1 eV, or by 0.3 for an early metal's d and 0.7 for a metal's p."}, "notes": ["Our DFT code projects the states on free atoms' orbitals, made orthogonal by Löwdin's method, and our own script averages over energy, so counts and shares are approximate.", "A shell's centre is the mean energy of the middle 80% of its filled states, over all its element's atoms, and its marks are the means around their 10% and 90% points. Its count includes its share of the bonds, so a formally empty shell has one too.", "What a shell has below the lowest energy that is counted, as in the 2s bands of N, O and F, is left out, so its count can be short.", "Energies are from the Fermi level, and states are counted down to −12 eV. A shell may have gaps between its marks, so its centre is a mean and needn't be a level. Weight in a distant band can pull a mark far out, and the centre too.", "Densities of states are of both spins, and are converged to about 5%, except beside narrow peaks and in dips. Those at the Fermi level are averaged over about 0.1 eV, so beside a steep edge they take in its tail.", "The rest of the states lies in shells that aren't named, such as most elements' outer s, or in no orbital, as between the atoms. Most metals' empty p shells aren't projected on, so their neighbours' counts and shares take in part of that weight.", "The d shell of Ce is wide enough to take in part of the neighbours' states, so its weight in the filled states and at the Fermi level can be too high.", "These states are calculated without spin–orbit coupling, which would split Ce 4f and Hf 5d.", "The remaining notes are on the crystal's structure and ground state.", "r²SCAN leaves the 4f electron of trivalent Ce at the Fermi level, which can make an insulator a metal. A partly filled 4f shell has several states in r²SCAN, and a calculation can end in one that is up to 0.1 eV per atom above the lowest.", "r²SCAN can give a metal moments that are too large, or that the real one lacks, and can choose the wrong order."], "caution": "The crystal's structure or ground state is in some doubt; see the notes after the results.", "values": {"filled_shells": {"Ce 5d": {"electrons_per_atom": 1.5, "centre_eV": -3.89, "lower_mark_eV": -5.6, "upper_mark_eV": -1.6}, "Ce 4f": {"electrons_per_atom": 1.1, "centre_eV": -0.91, "lower_mark_eV": -3.5, "upper_mark_eV": -0.1}, "Hf 5d": {"electrons_per_atom": 2.0, "centre_eV": -4.22, "lower_mark_eV": -5.8, "upper_mark_eV": -2.3}, "Nb 4d": {"electrons_per_atom": 2.9, "centre_eV": -5.07, "lower_mark_eV": -6.2, "upper_mark_eV": -3.0}, "N 2p": {"electrons_per_atom": 4.0, "centre_eV": -3.92, "lower_mark_eV": -5.8, "upper_mark_eV": -2.4}}, "states_at_the_fermi_level_per_eV_per_atom": 0.18, "mean_states_per_eV_per_atom_in_ranges_from_the_fermi_level": {"−1.5 to 0 eV": 0.15, "−0.3 to 0 eV": 0.6, "0 to 0.3 eV": 0.46, "0 to 1.5 eV": 1.44}, "shares_at_the_fermi_level_percent": {"Ce 4f": 74, "Ce 5d": 10, "Nb 4d": 6, "Hf 5d": 4, "N 2p": 4, "the rest": 1}, "states_at_the_fermi_level_per_eV_per_atom_of_its_element": {"Ce 5d": 0.084, "Ce 4f": 0.61, "Hf 5d": 0.073, "Nb 4d": 0.099, "N 2p": 0.013}}, "structure": {"cell": {"a": 3.388, "b": 13.703, "c": 10.683}, "sites": [["Ce", "4a", 0, 0.1144, 0], ["Ce", "4a", 0, 0.1445, 0.4142], ["Hf", "4a", 0, 0.2187, 0.6934], ["Nb", "4a", 0, 0.483, 0.2333], ["N", "4a", 0, 0.056, 0.6512], ["N", "4a", 0, 0.2789, 0.0493], ["N", "4a", 0, 0.3096, 0.3194], ["N", "4a", 0, 0.3744, 0.6945], ["N", "4a", 0, 0.4955, 0.9112]], "relaxed_in": "r²SCAN", "starting_structure": "a calculated one from the Alexandria database"}, "ground_state": {"method": "r²SCAN", "program": "our DFT code", "energy_above_hull_meV_per_atom": 37, "magnetic_order": "antiferromagnetic", "kind_of_order_is_decided_in_this_method": false}, "notes_on_the_results": {"notes": ["Within 1.5 eV of the Fermi level the density of states, per eV and atom and averaged over about 0.1 eV, is highest (3.36) at the upper end of that range. Unaveraged, it is under 0.002, as in a gap or a very light band, from about −1.67 to −0.77 eV.", "The remaining notes are on the crystal's structure and ground state.", "The magnetic order is undecided, since the lowest states are too close to rank with confidence.", "The pattern of the opposed spins is in doubt, since the order that was lowest in rougher runs seems to lack a change of structure by which the ground state gained.", "A distortion to a lower symmetry shifts atoms by up to 0.02 Å, which is averaged out in the structure that is given.", "The ground state's bands, in r²SCAN, touch or overlap only slightly, and that functional can close a real gap."]}, "run_times": {"this_property": ["Our DFT code, r²SCAN single point with density of states (36 atoms, 120 k-points, 600-point k-mesh for the density of states, spin-polarised): 58 min on 16 vCPUs (Intel Xeon)."]}}